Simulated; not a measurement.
{"material": "amorphous SiO₂/largely crystalline HfO₂ with an oxide layer of 75% Lu and 25% Gd", "family": "dipole layers between amorphous silica and largely crystalline hafnia", "design": {"dopant": "Lu", "codopant": "Gd", "share": 25}, "added_cations_1e14_per_cm2": {"Gd": 1.81, "Lu": 5.44}, "method": "Learned potentials made this structure. NEP89 quenched the two films, and PET-MAD relaxed them, and then, with every mass set to 25 u, melted the middle of the stack at 5000 K, held it at 3200 K for 4.5 ps, cooled it to 1400 K in 9 ps and then to 100 K, and relaxed it. r²SCAN in VASP at 420 eV (PAW, Γ point, dipole correction) then relaxed it for up to 12 steps, towards 0.12 eV/Å. Atoms tagged 0 stayed where the potentials put them, and those tagged 2 moved as one body. A threshold shift is the vacuum step of a blank, which is the same stack with a layer of HfO₂, less this stack's. The learned potential is poor for open 4f shells, so it melted Y in place of Gd, and only the DFT relaxation tells the two apart. There Gd is trivalent, with its 4f electrons held in the core, so their levels are left out of the gap. Our DFT code has no PAW file of Eu, Gd or Yb with 4f in the core, so VASP calculated these cells. The undoped ones are our DFT code's.", "check_against_measurements": "This method missed its check: for six elements, differences between mean shifts were 0.32 V off, where 0.25 was allowed and predicting no change gives 0.44. That supports a large change's direction, and not its size. The other quantities are unchecked. Measured with Gd alone, in other stacks: about −0.35 V from a cap of unknown dose, though +0.11 V without the gate's silicon overlayer (Caraveo-Frescas et al., Applied Physics Letters, 2012). No measured shift was compared for Lu.", "limits": "There is no silicon channel, gate metal or fixed charge, and the layer was put at the interface by hand. The potentials have no explicit long-range electrostatics. PET-MAD's energies favour large dipoles more than r²SCAN's do, so it probably exaggerates differences between layers. The slab's free faces can set its gap. The melt's height is fixed by an assumed volume for each oxide, which the added thickness mostly repeats.", "note": "This is one small glass. Its step scatters from glass to glass by 0.6 to 1.2 V, depending on the layer, so only the mean of many is a prediction. A state's shares are of its weight inside VASP's PAW spheres, and another division would give other shares.", "zero_of_the_shifts": "The blank only adds HfO₂ to HfO₂, which should shift nothing, yet its vacuum step lies 0.26 ± 0.05 V from that of the stack with no layer, for an unknown cause. So the zero of these shifts is unsure by about that much, and those from the blank were mostly more negative than the measured ones.", "threshold_shift_of_all_cells_V": {"mean": -0.373, "standard_error": 0.072, "cells": 128, "mean_from_the_stack_with_no_layer": -0.108}, "r2SCAN": {"vacuum_step_hafnia_less_silica_eV": -1.709, "slab_gap_eV": 4.111, "highest_filled_state_shares": {"O": 0.9, "Si": 0.0, "Hf": 0.08, "Lu": 0.01, "Gd": 0.0}, "lowest_empty_state_shares": {"O": 0.22, "Si": 0.0, "Hf": 0.28, "Lu": 0.4, "Gd": 0.09}, "threshold_shift_V": 0.184, "largest_force_left_eV_per_angstrom": 0.235, "dopants": {"Gd": {"effective_coordination_number": 6.87, "oxygen_bond_angstrom": 2.371, "share_of_its_oxygens_on_Si": 0.31, "share_of_its_oxygens_on_Hf": 0.69}, "Lu": {"effective_coordination_number": 4.8, "oxygen_bond_angstrom": 2.151, "share_of_its_oxygens_on_Si": 0.38, "share_of_its_oxygens_on_Hf": 0.62}}, "Si_O_Si_bridges": 42, "oxygens_on_one_Si": 12, "O_O_bonds": 0}, "structure_from_the_learned_potentials": {"cell_angstrom": [10.5, 10.5, 29.0], "elements": "O Si Si O O O Si O O O O Si O Si Si O Si Si O O O Si Si O O O O O O O O O Si O O O Si Si O O O Si O O O O Si O Si O Si O O O O Si O O Si Si O O Si Si O O Si O Si O O O Hf O O Hf O O Hf O O O Hf Hf Hf O O Hf O O Hf O O Hf O O O Hf O O O O O O Hf Hf O O O O O O O O O O O Hf Hf O O O O O O Hf Hf O O Hf O O Hf Hf Hf O O O O Hf O Hf Hf Hf Lu O Lu O O Lu O O Lu O O O O Gd O Lu Gd O O Lu", "tags": "11011110011110101111101110110111100101000000001100000110011111001001000012212211222112212211122211111112211121121222122111212212221122222111122111111111111111111111", "positions_angstrom": [[5.235, 0.068, 10.369], [1.737, 8.024, 9.394], [0.545, 3.571, 8.797], [1.163, 2.352, 9.638], [0.105, 4.707, 9.899], [6.18, 8.467, 13.894], [5.319, 0.729, 11.841], [4.433, 6.752, 5.21], [5.133, 9.379, 5.706], [7.532, 9.655, 9.609], [4.846, 5.511, 9.43], [8.866, 4.865, 13.06], [6.852, 0.013, 15.43], [8.955, 9.348, 6.846], [4.694, 3.949, 13.848], [5.259, 4.156, 5.266], [10.307, 4.85, 15.569], [10.052, 6.121, 10.472], [10.209, 4.331, 13.977], [5.718, 2.258, 11.466], [7.97, 3.73, 12.316], [8.358, 6.497, 8.1], [2.595, 9.808, 11.741], [3.84, 0.241, 12.338], [0.448, 2.552, 12.215], [4.256, 7.725, 7.647], [8.731, 6.512, 9.65], [9.084, 4.246, 16.374], [6.817, 6.023, 8.024], [2.185, 8.824, 12.935], [9.618, 5.892, 12.031], [5.428, 4.512, 12.507], [6.31, 0.213, 9.217], [9.848, 2.943, 7.822], [9.446, 10.3, 8.06], [8.003, 5.492, 14.247], [4.066, 5.213, 5.644], [0.526, 1.583, 10.956], [5.896, 3.523, 7.676], [5.955, 1.586, 5.751], [10.474, 4.151, 5.533], [6.244, 3.152, 6.13], [1.408, 8.662, 7.883], [2.59, 8.597, 5.643], [10.284, 9.016, 5.921], [8.441, 7.936, 7.42], [6.493, 3.666, 11.583], [9.614, 0.921, 10.481], [6.064, 0.06, 6.364], [7.864, 3.404, 5.944], [1.165, 8.214, 6.35], [2.559, 4.74, 5.196], [1.379, 4.453, 7.699], [7.426, 1.438, 9.062], [1.448, 0.373, 11.425], [1.242, 4.994, 6.148], [0.971, 6.608, 6.179], [2.506, 6.613, 9.196], [7.11, 9.767, 13.906], [8.652, 0.361, 9.341], [6.559, 0.257, 12.743], [6.841, 4.18, 10.087], [9.262, 3.897, 6.608], [3.867, 6.323, 8.437], [2.671, 8.99, 10.309], [5.434, 0.229, 7.864], [4.122, 8.143, 6.049], [0.479, 7.46, 10.296], [6.134, 4.733, 8.737], [9.126, 5.378, 7.25], [7.634, 10.082, 6.207], [3.843, 5.244, 7.243], [5.37, 1.522, 15.901], [5.476, 7.703, 21.987], [5.474, 10.426, 21.794], [0.239, 2.49, 17.575], [8.975, 7.702, 21.986], [7.227, 5.216, 23.748], [7.104, 4.999, 16.018], [5.068, 2.394, 14.123], [8.978, 10.426, 21.794], [0.225, 2.776, 23.798], [8.975, 3.923, 23.375], [8.772, 5.106, 19.678], [7.448, 2.555, 18.474], [3.724, 5.217, 23.749], [8.973, 2.452, 21.986], [3.696, 7.632, 18.514], [3.724, 8.025, 23.801], [7.225, 2.775, 23.804], [9.06, 10.323, 19.568], [0.216, 1.008, 20.164], [0.25, 6.379, 15.65], [8.977, 9.172, 23.377], [0.226, 8.025, 23.8], [0.226, 10.467, 23.751], [8.828, 9.047, 17.617], [2.068, 5.103, 19.724], [5.421, 8.688, 17.978], [7.285, 9.165, 19.717], [7.109, 6.483, 20.053], [9.061, 1.148, 17.833], [3.771, 9.069, 19.94], [0.224, 5.217, 23.749], [1.976, 3.922, 23.375], [7.401, 7.716, 18.237], [3.715, 6.423, 20.178], [9.016, 6.491, 18.237], [7.225, 10.465, 23.751], [1.736, 1.03, 18.061], [1.088, 3.932, 16.067], [8.977, 5.176, 21.791], [7.066, 3.726, 20.162], [1.976, 10.425, 21.794], [5.476, 5.177, 21.792], [5.476, 2.452, 21.988], [7.352, 1.121, 20.041], [5.476, 3.923, 23.376], [7.225, 6.588, 22.275], [2.084, 6.281, 18.062], [7.022, 4.694, 18.078], [0.22, 5.891, 20.126], [1.976, 2.451, 21.986], [6.843, 6.995, 16.421], [3.725, 2.776, 23.801], [3.725, 1.336, 22.277], [5.565, 5.053, 19.632], [7.226, 8.024, 23.802], [1.974, 5.176, 21.792], [1.976, 9.172, 23.376], [3.911, 3.932, 19.766], [3.684, 0.987, 20.168], [0.224, 6.587, 22.274], [5.476, 9.173, 23.377], [0.224, 1.337, 22.276], [1.975, 7.703, 21.984], [3.725, 10.466, 23.752], [4.725, 5.922, 17.879], [6.869, 2.793, 16.458], [1.878, 10.184, 19.713], [5.538, 1.243, 18.172], [7.224, 1.337, 22.277], [3.725, 6.588, 22.274], [5.498, 10.235, 19.633], [1.512, 7.689, 14.472], [3.061, 4.133, 13.995], [5.184, 8.371, 15.648], [3.277, 7.265, 15.577], [2.245, 8.983, 17.927], [9.206, 10.335, 15.861], [4.131, 10.35, 15.785], [8.707, 9.635, 13.968], [3.499, 2.317, 18.574], [5.252, 4.856, 15.12], [0.487, 1.393, 15.675], [0.584, 9.052, 15.786], [9.374, 3.393, 18.848], [3.288, 5.042, 16.306], [0.188, 9.016, 19.579], [2.114, 10.428, 16.295], [0.277, 7.688, 17.723], [3.822, 2.788, 16.549], [1.611, 3.518, 18.632], [1.31, 2.825, 14.039]]}, "structure_after_r2SCAN": {"cell_angstrom": [10.5, 10.5, 29.0], "elements": "O Si Si O O O Si O O O O Si O Si Si O Si Si O O O Si Si O O O O O O O O O Si O O O Si Si O O O Si O O O O Si O Si O Si O O O O Si O O Si Si O O Si Si O O Si O Si O O O Hf O O Hf O O Hf O O O Hf Hf Hf O O Hf O O Hf O O Hf O O O Hf O O O O O O Hf Hf O O O O O O O O O O O Hf Hf O O O O O O Hf Hf O O Hf O O Hf Hf Hf O O O O Hf O Hf Hf Hf Lu O Lu O O Lu O O Lu O O O O Gd O Lu Gd O O Lu", "tags": "11011110011110101111101110110111100101000000001100000110011111001001000012212211222112212211122211111112211121121222122111212212221122222111122111111111111111111111", "positions_angstrom": [[5.211, 0.117, 10.353], [1.741, 8.014, 9.387], [0.545, 3.571, 8.797], [1.181, 2.368, 9.643], [0.088, 4.703, 9.902], [6.08, 8.576, 13.902], [5.248, 0.8, 11.81], [4.433, 6.752, 5.21], [5.133, 9.379, 5.706], [7.527, 9.698, 9.63], [4.847, 5.514, 9.429], [8.82, 4.89, 13.042], [6.783, 0.15, 15.4], [8.955, 9.348, 6.846], [4.624, 4.04, 13.816], [5.259, 4.156, 5.266], [10.218, 4.897, 15.511], [10.043, 6.124, 10.465], [10.142, 4.314, 13.942], [5.636, 2.329, 11.443], [7.908, 3.748, 12.34], [8.358, 6.497, 8.1], [2.56, 9.825, 11.7], [3.756, 0.326, 12.282], [0.523, 2.498, 12.242], [4.256, 7.725, 7.647], [8.727, 6.524, 9.648], [9.032, 4.268, 16.368], [6.817, 6.023, 8.024], [2.147, 8.9, 12.945], [9.587, 5.907, 12.024], [5.382, 4.59, 12.481], [6.302, 0.237, 9.215], [9.848, 2.943, 7.822], [9.446, 10.3, 8.06], [7.989, 5.534, 14.253], [4.066, 5.213, 5.644], [0.519, 1.587, 10.933], [5.896, 3.523, 7.676], [5.955, 1.586, 5.751], [10.474, 4.151, 5.533], [6.244, 3.152, 6.13], [1.408, 8.662, 7.883], [2.59, 8.597, 5.643], [10.284, 9.016, 5.921], [8.441, 7.936, 7.42], [6.442, 3.715, 11.574], [9.57, 1.019, 10.459], [6.064, 0.06, 6.364], [7.864, 3.404, 5.944], [1.165, 8.214, 6.35], [2.559, 4.74, 5.196], [1.379, 4.453, 7.699], [7.407, 1.468, 9.02], [1.359, 0.29, 11.291], [1.242, 4.994, 6.148], [0.971, 6.608, 6.179], [2.496, 6.599, 9.179], [7.023, 9.866, 13.897], [8.64, 0.402, 9.32], [6.481, 0.341, 12.724], [6.847, 4.2, 10.088], [9.262, 3.897, 6.608], [3.867, 6.323, 8.437], [2.702, 8.946, 10.314], [5.434, 0.229, 7.864], [4.122, 8.143, 6.049], [0.486, 7.451, 10.297], [6.134, 4.733, 8.737], [9.126, 5.378, 7.25], [7.634, 10.082, 6.207], [3.843, 5.244, 7.243], [5.265, 1.592, 15.86], [5.325, 7.804, 21.884], [5.324, 10.527, 21.69], [0.066, 2.613, 17.518], [8.825, 7.803, 21.882], [7.077, 5.317, 23.645], [7.027, 5.086, 15.985], [4.989, 2.48, 14.088], [8.827, 10.526, 21.691], [0.074, 2.876, 23.695], [8.825, 4.024, 23.272], [8.621, 5.21, 19.588], [7.302, 2.66, 18.418], [3.574, 5.318, 23.646], [8.823, 2.553, 21.882], [3.576, 7.754, 18.469], [3.574, 8.126, 23.697], [7.074, 2.876, 23.701], [8.912, 10.435, 19.486], [0.063, 1.122, 20.073], [0.14, 6.436, 15.567], [8.826, 9.273, 23.274], [0.075, 8.125, 23.697], [0.076, 10.568, 23.648], [8.686, 9.164, 17.545], [1.922, 5.21, 19.637], [5.287, 8.817, 17.907], [7.144, 9.281, 19.635], [6.963, 6.595, 19.968], [8.914, 1.26, 17.753], [3.652, 9.182, 19.887], [0.074, 5.318, 23.646], [1.826, 4.023, 23.272], [7.258, 7.839, 18.152], [3.562, 6.53, 20.103], [8.836, 6.588, 18.139], [7.075, 10.566, 23.648], [1.585, 1.135, 17.992], [1.02, 4.02, 16.025], [8.827, 5.277, 21.688], [6.918, 3.836, 20.094], [1.826, 10.526, 21.691], [5.326, 5.278, 21.689], [5.326, 2.552, 21.885], [7.204, 1.227, 19.962], [5.326, 4.024, 23.272], [7.074, 6.688, 22.172], [1.992, 6.383, 17.996], [6.914, 4.79, 18.025], [0.075, 6.023, 20.007], [1.826, 2.552, 21.883], [6.712, 7.081, 16.357], [3.575, 2.876, 23.698], [3.575, 1.437, 22.174], [5.44, 5.167, 19.552], [7.076, 8.125, 23.699], [1.824, 5.277, 21.689], [1.825, 9.273, 23.273], [3.769, 4.08, 19.557], [3.522, 1.104, 20.073], [0.074, 6.688, 22.171], [5.326, 9.274, 23.274], [0.074, 1.437, 22.172], [1.824, 7.804, 21.881], [3.575, 10.567, 23.649], [4.657, 6.11, 17.823], [6.718, 2.916, 16.422], [1.729, 10.3, 19.632], [5.39, 1.348, 18.1], [7.074, 1.438, 22.174], [3.574, 6.688, 22.171], [5.363, 10.333, 19.548], [1.363, 7.796, 14.422], [2.996, 4.246, 13.951], [5.029, 8.422, 15.601], [3.117, 7.371, 15.511], [2.132, 9.106, 17.882], [9.13, 10.442, 15.809], [4.028, 10.414, 15.749], [8.622, 9.724, 13.951], [3.339, 2.41, 18.476], [5.188, 4.941, 15.095], [0.377, 1.482, 15.625], [0.478, 9.158, 15.746], [9.218, 3.489, 18.814], [3.19, 5.143, 16.275], [0.04, 9.151, 19.5], [2.013, 10.521, 16.258], [0.145, 7.773, 17.678], [3.652, 2.795, 16.444], [1.44, 3.617, 18.589], [1.289, 2.895, 14.053]]}, "run_times": ["melt and quench of 2 cells with the learned potential PET-MAD, 64 runs (164 atoms): 4,223 to 5,994 s each on 4 vCPUs (AMD EPYC).", "r²SCAN relaxation in VASP, 128 runs (164 atoms): 2,207 to 19,687 s each on 16 vCPUs (AMD EPYC, Intel Xeon).", "HSE06 single point in VASP, 4 runs (164 atoms): 1,446 to 2,193 s each on 16 vCPUs (AMD EPYC)."]}